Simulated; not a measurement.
{"formula": "Y3ScO6", "space_group": "Cmc2_1", "property": "point defect", "of": {"defect": "F on O's site", "site": ["O", "8b", 0.1608, 0.0147, 0.2743]}, "method": {"name": "HSE06 supercell at one k-point, with the atoms held where r²SCAN left them after a search in PBEsol, and corrected for its size", "program": "VASP 6.6.1, with our DFT code for the band gap and the permittivities, and pydefect 0.10.1 for the correction"}, "notes": ["Only the nearest neighbours are listed, so longer bonds may be left out.", "The remaining notes are on the crystal's structure and ground state.", "The gap in r²SCAN is typically 20 to 30% too narrow, by our tests."], "caution": "Some of these results are doubtful; see the notes after them.", "structure": {"cell": {"a": 8.909, "b": 10.938, "c": 5.533}, "sites": [["Y", "4a", 0, 0.1028, 0], ["Y", "8b", 0.1998, 0.3874, 0.053], ["Sc", "4a", 0, 0.3388, 0.57], ["O", "4a", 0, 0.2775, 0.2254], ["O", "4a", 0, 0.4825, 0.8346], ["O", "8b", 0.1557, 0.2477, 0.7494], ["O", "8b", 0.1608, 0.0147, 0.2743]], "relaxed_in": "r²SCAN", "starting_structure": "a calculated one from the Alexandria database"}, "values": {"host_band_gap_eV": 5.39, "stable_charges": [1, 0], "further_charges_may_be_stable": true, "transition_levels": [{"charges": "+1/0", "above_valence_band_eV": null, "below_conduction_band_eV": null}]}, "ground_state": {"method": "r²SCAN", "program": "our DFT code", "energy_above_hull_meV_per_atom": 66, "magnetic_order": "none"}, "notes_on_the_results": {"notes": ["Charges from +1 to −1 were calculated, in a supercell of 80 atoms whose images lie 10.5 Å apart. There, at one mean-value k-point, away from Γ, VASP relaxed twelve defect structures with PBEsol, and then, with r²SCAN, the best at each charge that the defect held. A relaxation stops, often at its first step in the second functional, once it is predicted to gain under 4 meV more in the first or 8 meV in the second, and that gain is counted. One that runs out of steps may have up to 50 meV left. The size correction (after Kumagai and Oba) uses a static permittivity of 14.4 to 17.9 by axis. Of three sites it is on the one that is lowest at a charge of +1, by 0.19 and 0.46 eV in PBEsol. Its other charges were started only there, and on another site its levels may differ. Of the four sites that O has, only three were calculated.", "VASP then ran HSE06 on two of the defect's structures and on the perfect cell, with the atoms held. Those are the states that were stable in r²SCAN or might become so, and the hybrid hasn't tested any other charge. The valence-band top is the perfect cell's highest level, moved by r²SCAN's step from its k-point to the true top, and the gap of 5.4 eV is HSE06's by our DFT code.", "As the Fermi level rises through the gap, the defect's charge goes from +1 to 0. (+1/0) isn't settled: at a charge of 0, the study in r²SCAN, with self-interaction taken out, traps its electron, and the hybrid binds it less than that study does, and by under 0.6 eV if at all, on a structure from that study. It isn't known whether the defect can turn negative.", "Counting from the valence-band top, the study from r²SCAN's energies, in the same gap, has (+1/0) at 4.72 eV. That study's energy at a charge of 0 isn't plain r²SCAN's, whose self-interaction tends to spread a carrier. The trapped electron's energy is taken from its orbital, as calculated in the same structure without that carrier. Not all of that study's levels are settled.", "At a charge of +1, it has 4 Y at 2.35 to 2.43 Å and 4 O at 2.73 to 2.84 Å, where O had 4 Y at 2.23 to 2.30 Å and 4 O at 2.79 to 2.87 Å.", "With self-interaction taken out, the study in r²SCAN traps an electron 0.67 eV from the conduction-band bottom, at a charge of 0. Methods can differ by half an eV or more on such a carrier, even on one structure.", "At a charge of −1 the extra electrons spread widely from each of the search's usual starting structures that settled in PBEsol, whose conduction band lies too low. So four distorted starting structures were relaxed again at a k-point where that band lies 0.10 eV higher. None gave a settled structure with those electrons localised in the gap. A DX centre isn't ruled out.", "These further numbers aren't settled. A state at a charge of 0 isn't counted, since a carrier is bound less than in r²SCAN with its self-interaction taken out. If it is counted, then by HSE06's own states, at +1 and 0, (+1/0) lies 0.36 eV below the conduction-band bottom. The energy of so spread an electron depends on the cell. At its one k-point, the perfect crystal's lowest empty level lies 0.06 eV above the conduction-band bottom, and the electron gains up to 0.12 eV by exchange with itself.", "No starting structure put a second electron into the first one's distortion, so a state with two may lie lower than any here, which would deepen its level or add one.", "HSE06 often makes so wide a gap too narrow, by a few tenths of an eV or, in the widest, by over 2 eV, so levels may lie further from one edge or both than is given, and one just inside the true gap may be missed.", "The remaining notes are on the crystal's structure and ground state.", "The crystal lies 66 meV per atom above another structure of this formula, one built by analogy with a form of Ho₃ScO₆, in space group R-3."], "on_the_method": {"known_error": "Twenty donors' levels were 0.13 eV from measured ones on average, but the eight deeper than 0.1 eV were 0.3 off and the worst 1.2."}}, "run_times": {"this_property": ["Our DFT code, r²SCAN single point (20 atoms, 36 k-points): 12 s on 4 vCPUs (AMD EPYC).", "Our DFT code, HSE06 single point with band energies (20 atoms, 36 k-points, bands at 3 k-points): 87 s on 16 vCPUs (AMD EPYC).", "Our DFT code, r²SCAN single point with band energies (20 atoms, 64 k-points, bands at 4 k-points): 14 s on 4 vCPUs (AMD EPYC).", "Our DFT code, r²SCAN DFPT Γ-point phonons, permittivity and Born charges with their ground state (20 atoms, 36 k-points, further k-points of its own for the field's response): 52 s on 16 vCPUs (AMD EPYC).", "pydefect, finite-size charge corrections, 19 runs: 2 to 5 s each on 4 vCPUs, summing to 53 s.", "Its runs, timed or not, include those on the perfect crystal, and the semilocal search for the defect's structures."]}}